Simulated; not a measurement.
{"conductor": "Rh (fcc)", "space_group": "Fm-3m (225)", "shape": "a free-standing wire along [110]", "atoms_in_the_bare_cut's_repeat": "Rh3", "nominal_diameter_nm_at_r²SCAN's_lattice": 0.44, "series": ["The wires of Rh (fcc) along [110]"], "about": "The ballistic conductance counts the channels that are open along the current, with the atoms at rest. It's the most that this perfect periodic structure could pass, with ideal contacts, and isn't a resistivity: a real line conducts far less once it's longer than a mean free path, and roughness can scatter its surface's states most.", "method": "Plane-wave PAW DFT in VASP, in r²SCAN, PBEsol and RPBE, at 450 eV, with the datasets Rh_pv, about 11 Å of vacuum and no dipole correction. The structure is r²SCAN's, and in PBEsol and RPBE it's scaled evenly to that method's own bulk volume, without being relaxed again. The self-consistent run, which gives the work function, has a Gaussian smearing of 0.06 eV, and k-points that span 60 Å or more. In its fixed potential we took the bands and their slopes at 96 k-points in r²SCAN, on a mesh that is 4 times as fine near the Fermi level. Our own script then continued each level linearly across its cell of that mesh, found the chemical potential at 300 K, and averaged the number of open channels over the electrons' energies. The bulk's values are calculated likewise, along the same direction. The nominal diameter and cross-section are those of a cylinder that holds the conductor's atoms at the bulk's mean volume for an atom. The excess energy is at 0 K, over as much of the bulk crystal as its atoms make. 1 fΩ m² is 10⁻¹⁵ Ω m², and one quantum is 77.5 µS.", "structure_found_by": "Of the round cuts of about this diameter through the crystal, we took the one that breaks the fewest bonds for its girth, by a count of bonds and not by DFT. It keeps r²SCAN's bulk lattice along its axis, in the shortest repeat. PBEsol relaxed all its atoms, both as cut and from a shaken start with no symmetry. The shaken one ended no lower, to within 4 meV, so r²SCAN then relaxed the other. Longer repeats and other packings weren't searched, so it needn't be the lowest form, and a real wire might reconstruct or break up. r²SCAN's relaxation has 0.1 eV of smearing, and k-points that span 40 Å or more. With those it also tried a start with parallel moments and one with mixed signs. The cell is 0.191 eV lower with moments, so it was relaxed again with them, and the other methods start from those. Each method's final run also started from larger moments, whose state is taken, with no further relaxation, if it's over 3 meV lower. r²SCAN was also searched again with its final run's settings, from parallel and mixed moments, and the lowest settled state is taken if it's over 3 meV lower, in that method alone and with no further relaxation. Another magnetic order may be lower still.", "tests": "Our sums gave free electrons' exact conductance within 1% in one, two and three dimensions, but they can miscount at a node or a small gap, usually upwards, unless the mesh there is very fine. Several metals' bulk conductances are within about 1% of those that a second code, our DFT code, gave by another method, and CoSi's and CuAl2's within 3%. A finer mesh moved most tested bulks' by at most about 1%. In six wires, of Cu, Ru, Mo, NiAl, CoSi and NbAs, a cutoff of 600 eV, 5 Å more vacuum or denser k-points in the self-consistent run moved r²SCAN's conductance by at most 1.3%, its excess energy by 0.2% and its work function by 0.09 eV (2%). Two other settings matter more. ", "lab_check": "The conductance hasn't been checked against measurements. The work functions missed our check, on 24 clean faces of ten elements, in films of 1.5 nm or more, against Derry, Kern and Worth's recommended values (as arXiv:1902.07811 quotes them). On average r²SCAN's were 0.28 eV (5.9%) off, PBEsol's 0.20 eV (4.2%) and RPBE's 0.41 eV (8.7%), mostly too low, where our mark was 5%. Their changes between faces were 38 to 43% off, against a mark of 35%, though about 89% had the right sign.", "doubts": ["Some of these results are doubtful; see the notes after them."], "results": {"r²SCAN": {"ballistic_conductance_along": {"[110]": {"in_quanta_of_2e2_over_h": 3.69, "per_area_of_the_cross_section_per_fOhm_m2": 1.86, "the_bulk's_per_fOhm_m2": 2.31, "over_the_bulk's": 0.806, "quanta_with_the_chemical_potential_shifted_by_eV": {"-0.2": 4.94, "-0.1": 4.51, "+0.1": 3.5, "+0.2": 3.22}, "percent_in_the_up_spin": 57, "conductivity_over_the_bulk's_if_all_states_had_one_lifetime": 0.77}}, "density_of_states_at_the_chemical_potential_per_eV_and_atom_of_the_conductor": 1.25, "the_bulk's_density_of_states": 1.23, "work_function_eV": 4.28, "excess_energy_eV_per_atom": 2.111, "excess_energy_per_nominal_surface_J_m2": 2.72, "moments_in_the_atoms'_spheres_muB": {"least": 0.78, "most": 1.12, "sum": 2.68}}, "PBEsol": {"lengths_scaled_by": 0.9935, "ballistic_conductance_along": {"[110]": {"in_quanta_of_2e2_over_h": 4.67, "per_area_of_the_cross_section_per_fOhm_m2": 2.39, "the_bulk's_per_fOhm_m2": 2.33, "over_the_bulk's": 1.03, "quanta_with_the_chemical_potential_shifted_by_eV": {"-0.2": 4.64, "-0.1": 3.7, "+0.1": 5.28, "+0.2": 5.51}, "percent_in_the_up_spin": 46, "conductivity_over_the_bulk's_if_all_states_had_one_lifetime": 0.677}}, "density_of_states_at_the_chemical_potential_per_eV_and_atom_of_the_conductor": 2.67, "the_bulk's_density_of_states": 1.24, "work_function_eV": 4.5, "excess_energy_eV_per_atom": 2.352, "excess_energy_per_nominal_surface_J_m2": 3.07, "moments_in_the_atoms'_spheres_muB": {"least": 0.47, "most": 0.67, "sum": 1.61}}, "RPBE": {"lengths_scaled_by": 1.0128, "ballistic_conductance_along": {"[110]": {"in_quanta_of_2e2_over_h": 4.12, "per_area_of_the_cross_section_per_fOhm_m2": 2.03, "the_bulk's_per_fOhm_m2": 2.26, "over_the_bulk's": 0.896, "quanta_with_the_chemical_potential_shifted_by_eV": {"-0.2": 4.22, "-0.1": 4.36, "+0.1": 4.88, "+0.2": 4.82}, "percent_in_the_up_spin": 61, "conductivity_over_the_bulk's_if_all_states_had_one_lifetime": 0.763}}, "density_of_states_at_the_chemical_potential_per_eV_and_atom_of_the_conductor": 1.56, "the_bulk's_density_of_states": 1.38, "work_function_eV": 4.21, "excess_energy_eV_per_atom": 1.776, "excess_energy_per_nominal_surface_J_m2": 2.23, "moments_in_the_atoms'_spheres_muB": {"least": 0.65, "most": 1.0, "sum": 2.3}}, "PBEsol+SOC": {"no_result": "It's magnetic in PBEsol, and we added spin–orbit coupling only where there are no moments."}}, "agreement_on_the_conductance_per_area": {"[110]": {"range_across_methods_as_percent_of_their_mean": 25, "it_is": "within 3% of the bulk's in at least one method"}}, "inside_the_wire": {"about": "In r²SCAN. The shares of the conductance along [110] weigh each state by its projections on the atoms' spheres, which favour d orbitals.", "a_bond_joins_atoms_of_the_ideal_cut_within_A": 3.23, "percent_of_the_bulk's_bonds_lost": 56, "mean_change_in_a_bond's_length_percent": -3.7, "widest_distance_across_between_nuclei_A": 2.4, "percent_of_atoms_that_lost_a_bond": 100, "percent_of_the_conductance_on_those": 100}, "structure_in_r²SCAN": {"repeat_A": [[2.6902, 0.0, 0.0]], "currents'_directions": {"[110]": [1.0, 0.0, 0.0]}, "atoms_A": [["Rh", 0.0, 2.509, 5.361], ["Rh", 1.345, 4.69, 5.432], ["Rh", 1.345, 3.302, 7.394]], "their_moments_muB": [1.18, 0.89, 0.89]}, "notes_on_the_results": {"doubts": ["The density hadn't fully settled in the relaxation's last step, so the structure and the moments that are listed with it are less sure.", "It has moments in r²SCAN, unlike the bulk in these runs. r²SCAN tends to overestimate a metal's moments, so they may be too large or spurious."]}, "run_times": ["r²SCAN relaxation of a bulk crystal, in VASP, 2 runs (1 atoms): 15 to 30 s each on 16 vCPUs (AMD EPYC).", "r²SCAN bands of a bulk crystal, in VASP (1 atoms): 231 s on 16 vCPUs (Intel Xeon).", "PBEsol relaxation of a bulk crystal, in VASP, 2 runs (1 atoms): 5 to 12 s each on 16 vCPUs (AMD EPYC).", "PBEsol bands of a bulk crystal, in VASP (1 atoms): 99 s on 16 vCPUs (AMD EPYC).", "RPBE relaxation of a bulk crystal, in VASP, 2 runs (1 atoms): 14 to 16 s each on 16 vCPUs (AMD EPYC).", "RPBE bands of a bulk crystal, in VASP (1 atoms): 103 s on 16 vCPUs (AMD EPYC).", "PBEsol bands with spin–orbit coupling of a bulk crystal, in VASP (1 atoms): 323 s on 16 vCPUs (AMD EPYC).", "PBEsol relaxation of a wire, in VASP, 2 runs (3 atoms): 28 to 76 s each on 16 vCPUs (AMD EPYC).", "r²SCAN relaxation of a wire, in VASP, 2 runs (3 atoms): 42 to 255 s each on 16 vCPUs (AMD EPYC).", "r²SCAN single point of a wire, in VASP, 5 runs (3 atoms): 78 to 411 s each on 16 vCPUs (AMD EPYC, Intel Xeon).", "r²SCAN bands of a wire, in VASP (3 atoms): 313 s on 16 vCPUs (AMD EPYC).", "r²SCAN single point of a bulk crystal, in VASP (1 atoms): 83 s on 16 vCPUs (AMD EPYC).", "PBEsol bands of a wire, in VASP (3 atoms): 288 s on 16 vCPUs (AMD EPYC).", "PBEsol single point of a wire, in VASP (3 atoms): 46 s on 16 vCPUs (AMD EPYC).", "PBEsol single point of a bulk crystal, in VASP (1 atoms): 50 s on 16 vCPUs (Intel Xeon).", "RPBE bands of a wire, in VASP (3 atoms): 144 s on 16 vCPUs (AMD EPYC).", "RPBE single point of a wire, in VASP (3 atoms): 44 s on 16 vCPUs (AMD EPYC).", "RPBE single point of a bulk crystal, in VASP (1 atoms): 14 s on 16 vCPUs (AMD EPYC)."]}